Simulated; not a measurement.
{"fragment": "cyclo[C(CH2)CCHCHCH]", "formula": "C6H5", "covered_by": "Si*, 25 in the cell, or 15.8 a nm²", "face": "PtSi(011)", "about": "Part of a network of reactions for the thermal atomic layer deposition of PtSi on itself. The slab was cut from the crystal at rev-vdW-DF2's lattice (a = 5.657, b = 3.626, c = 5.967 Å), and is 8.2 Å thick, with its lowest 50% of atoms held and Si outermost. In rev-vdW-DF2 it had the lowest surface energy of 37 endings of 9 low-index faces that aren't polar, each in its smallest cell, at chemical potentials midway between those of the film's equilibria with its two neighbouring solids. In rev-vdW-DF2's tests of this slab with Cl, CO and an adatom, a finer k-mesh than the energies' moved an energy of adsorption by up to 0.02 eV (1.4%), and more held layers by 0.11 eV (9.7%), where the percentages are of those energies' mean size.", "method": "Plane-wave PAW DFT in our DFT code. rev-vdW-DF2 made the structures and vibrations, from starts that learned potentials proposed, and r²SCAN+rVV10, optB88-vdW and RPBE are single points on those structures. optB88-vdW is close kin to rev-vdW-DF2, so their agreement shows little. RPBE has no dispersion, so it binds large fragments too weakly, to the slab and to each other. A star marks what is adsorbed. Energies are electronic, with no zero-point energy unless they say so. PET-MAD ran with D3 dispersion. The slab is Pt48Si48, with its lowest 48 atoms held, in a cell of 1.58 nm² by 27.5 Å, with a dipole correction. Its k-mesh is 2×2 shifted for structures and 2×2 shifted for energies, which are extrapolated from a Gaussian smearing of 0.2 eV. Each energy had a search for lower electronic states. rev-vdW-DF2's also tested for a magnet, and the other methods have spin only where it found one. In a bond or a structure the slab's atoms are marked (s) and the layer's (l), and z is from the slab's highest atom under the layer alone. Atoms count as bonded within 1.22 times the sum of their covalent radii plus 0.1 Å, and hollows of different stacking aren't told apart. Wavenumbers are with the slab held still, so by the reduced mass the stretch of a bond to one of its atoms is too low, by up to about half where that atom is much the lighter. The layer is held still too, so the stretch of a heavy atom's bond to one of its light atoms can be several times too low. The layer serves as the surface. Its atoms stay near their places in the lowest arrangement found in which all touch the slab, and none of the slab's moves by over about 1.8 Å. Each energy is taken against that layer alone. Whatever the equation names is added to the whole layer. Whether such a layer would form, or last at a process's temperature, isn't tested here.", "the_layer_alone_in_rev-vdW-DF2": {"copies_by_their_bonds": {"Si to 1 Pt and 1 Si": 13, "Si to 1 Si": 7, "Si to 1 Pt and 2 Si": 2, "Si to 2 Pt and 1 Si": 2, "no bond to the slab": 1}, "contacts_of_bonding_length_between_copies": {"Si–Si": 39}, "it_rebuilds_the_face": "It moves atoms of the slab by up to about 0.8 Å."}, "known_errors": ["Against 9 binding energies of H, O and small molecules on Ru, Rh and Ir, derived from measurements, the mean absolute error was 0.33 eV (29% of the mean size) in rev-vdW-DF2, 0.49 (43%) in r²SCAN+rVV10, 0.33 (29%) in optB88-vdW and 0.29 (25%) in RPBE. In rev-vdW-DF2, all of them were too strong. RPBE's error is mostly that of NH₃ and two alkanes, which it binds too weakly or not at all. In rev-vdW-DF2, 7 differences between them of over 0.2 eV (0.61 on average) were 25% off, and 100% had the right sign. So rev-vdW-DF2 missed our pass mark (0.2 eV and 25%, with differences under 50% off and 85% right in sign). Trends between faces are barely tested. No measured case had a halogen, a precursor or a large ligand, or was on Mo or a compound.", "That check is of clean faces. Among spectators only two values were checked, water's binding among O on Ru and CO's barrier to burning among O on Rh (with 0.44 of a layer, against the measured 0.5), and the mean absolute error was 0.18 eV (20% of the mean size) in rev-vdW-DF2, 0.33 (37%) in r²SCAN+rVV10, 0.18 (21%) in optB88-vdW and 0.27 (30%) in RPBE. These are too few for a pass.", "A lower arrangement may exist. A fragment that is no step's reactant has seldom had such a start.", "Of 161 random states and tops on covered faces, a search twice as long from another seed found one lower by over 0.1 eV for 29 (18%), by 1.12 eV at most, and only a higher one for 25. It found one for 1 of the 2 that had none.", "In 14 random cases with no spin in the narrower cells, VASP's r²SCAN+rVV10 gave the saddles' heights over their two ends within 0.008 eV of this program's on average (1.0% of their mean size), and 0.04 eV at worst."], "search": "The learned potential PET-MAD relaxed 112 starts, and then 96 changes to the lowest. Another learned potential relaxed the lowest again, with more starts. DFT relaxed 3 of the proposed structures.", "reaction": "6 CH4(g) → cyclo[C(CH2)CCHCHCH]* + 9.5 H2(g)", "its_energy_eV": {"covered": {"rev-vdW-DF2": 5.86, "r²SCAN+rVV10": 6.65, "optB88-vdW": 5.61, "RPBE": 7.5, "range": "1.89 eV, 30% of their mean size (1.04 eV without RPBE)", "signs": "agree"}, "clean": {"rev-vdW-DF2": 6.13, "r²SCAN+rVV10": 6.77, "optB88-vdW": 6.07, "RPBE": 7.71}}, "rise_from_the_clean_face_eV": {"rev-vdW-DF2": -0.27, "r²SCAN+rVV10": -0.13, "optB88-vdW": -0.45, "RPBE": -0.22, "range": "0.32 eV, 120% of their mean size (0.32 eV without RPBE)", "signs": "agree"}, "in_rev-vdW-DF2": {"bonded": "C to 1 Si (×3)", "bonded_on_the_clean_face": "C to 1 Si; C to 1 Pt and 1 Si", "bonds_to_the_slab_Å": {"C1–Si(l)": [1.93], "C5–Si(l)": [1.86], "C6–Si(l)": [1.96]}, "own_bonds_Å": {"C1–C4": 1.49, "C4–C5": 1.39, "C5–C6": 1.51, "C6–C8": 1.48, "C4–C10": 1.45, "C8–C10": 1.36}, "bader_charge_e": -1.9, "bader_charges_e": {"C1": -0.62, "C4": -0.01, "C5": -0.79, "C6": -0.58, "C8": -0.04, "C10": -0.04}, "work_function_eV": {"the_layer_alone": 4.58, "with_it": 4.18}, "structure_Å": "C1 0.00 0.00 4.24; H2 -0.30 1.04 4.46; H3 -0.53 -0.66 4.95; C4 1.48 -0.16 4.35; C5 2.44 0.48 3.58; C6 3.80 0.02 4.05; H7 4.44 0.84 4.42; C8 3.50 -0.97 5.11; H9 4.25 -1.49 5.69; C10 2.14 -1.07 5.26; H11 1.62 -1.72 5.97; Si(l) -0.59 -0.38 2.44; Si(l) 2.26 1.37 1.96; Si(l) 4.73 -0.51 2.41"}, "doubts": ["Some of these results are doubtful; see the notes after them."], "notes_on_the_results": {"doubts": ["cyclo[C(CH2)CCHCHCH]* moves an atom of the slab or the layer by 0.81 Å, so it doesn't simply lie on the face as that was cut."]}, "run_times": ["a search for a fragment's layers with the learned potential PET-MAD (124 atoms): 2,722 s on 16 vCPUs (AMD EPYC).", "anneals by molecular dynamics, and relaxations with a learned potential, and not DFT (121 atoms): 119 s on one shared H100.", "relaxations with a learned potential, and not DFT, 2 runs (121 to 132 atoms): 1 to 37 s each on one shared H100.", "rev-vdW-DF2 relaxation of a slab in our DFT code, 8 runs (121 to 132 atoms): 138 to 336 s each on 16 vCPUs (AMD EPYC, Intel Xeon).", "rev-vdW-DF2 single point on a slab in our DFT code, with a search for lower electronic states, 4 runs (121 to 132 atoms): 43 to 455 s each on 16 vCPUs (AMD EPYC, Intel Xeon).", "a search for a fragment's poses with the learned potential PET-MAD (132 atoms): 1,450 s on 16 vCPUs (AMD EPYC).", "r²SCAN+rVV10 single point on a slab in our DFT code, with a search for lower electronic states, 2 runs (121 to 132 atoms): 250 to 398 s each on 16 vCPUs (AMD EPYC, Intel Xeon).", "optB88-vdW single point on a slab in our DFT code, with a search for lower electronic states, 2 runs (121 to 132 atoms): 41 to 59 s each on 16 vCPUs (AMD EPYC).", "RPBE single point on a slab in our DFT code, with a search for lower electronic states, 2 runs (121 to 132 atoms): 62 to 80 s each on 16 vCPUs (Intel Xeon).", "rev-vdW-DF2 force constants of an adsorbate by finite differences in our DFT code, 2 runs (132 atoms): 796 to 1,664 s each on 16 vCPUs (AMD EPYC, Intel Xeon)."]}